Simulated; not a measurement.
{"formula": "C6H6CrN4S2", "space_group": "P2_12_12_1", "property": "refractive index and optical absorption", "method": {"name": "r²SCAN+rVV10 by independent particles, moved to HSE06's gap, without excitons, local fields, phonons or spin–orbit coupling", "program": "dft", "known_error": "We have no test on magnets, and in our tests on 54 other crystals with direct gaps over 1.2 eV, it missed the refractive index measured below the gap by 3% on average."}, "notes": ["In a magnet one shift for all transitions is crude, and those within an ion's own shell, which colour many such crystals, are missing. Local fields would lower the index and the absorption most for light polarised perpendicular to its chains.", "HSE06 can open a false gap in a magnetic chalcogenide, pnictide or intermetallic compound of V, Cr, Fe, Co or Ni that is really a metal, or make a real gap far too wide: in one of our tests three times the measured one.", "The onsets share the error of HSE06's gap. In our tests on 44 magnetic insulators of 3d metals, HSE06 missed the measured gap, mostly an edge of absorption, by 0.7 eV on average, and was usually too wide.", "Coordinates of k are in the reciprocal axes of the conventional cell.", "The remaining notes are on the crystal's structure and ground state.", "Without a U, the gap in r²SCAN+rVV10 of a compound with moments on an open d shell can be several times too narrow.", "r²SCAN+rVV10 can choose the wrong magnetic order, or give one to a crystal that really has none."], "structure": {"cell": {"a": 8.84, "b": 8.933, "c": 12.317}, "sites": [["Cr", "4a", 0.0959, 0.1535, 0.125], ["C", "4a", 0.0506, 0.3314, 0.366], ["C", "4a", 0.0683, 0.5688, 0.8793], ["C", "4a", 0.077, 0.9965, 0.6225], ["C", "4a", 0.2024, 0.3679, 0.6328], ["C", "4a", 0.2305, 0.7958, 0.3823], ["C", "4a", 0.2388, 0.4824, 0.126], ["N", "4a", 0.0022, 0.952, 0.129], ["N", "4a", 0.1066, 0.7492, 0.3738], ["N", "4a", 0.1933, 0.3617, 0.1223], ["N", "4a", 0.1949, 0.9421, 0.6246], ["H", "4a", 0.0716, 0.6474, 0.9472], ["H", "4a", 0.0856, 0.6305, 0.8037], ["H", "4a", 0.0864, 0.3719, 0.6634], ["H", "4a", 0.1579, 0.4856, 0.8891], ["H", "4a", 0.2018, 0.315, 0.5526], ["H", "4a", 0.2267, 0.6978, 0.1876], ["S", "4a", 0.0973, 0.1469, 0.8962], ["S", "4a", 0.1242, 0.1657, 0.3592]], "relaxed_in": "r²SCAN+rVV10", "starting_structure": "a measured one from the Crystallography Open Database"}, "values": {"refractive_index_at_long_wavelengths": 1.84, "electronic_permittivity": 3.39, "refractive_index_at_589_nm": 1.9, "refractive_index_at_589_nm_by_polarisation": {"along a": 2.0, "along b": 1.98, "along c": 1.7}, "birefringence_at_long_wavelengths": 0.275, "birefringence_at_589_nm": 0.298, "abbe_number": 18, "onset_of_direct_absorption_at_1_per_μm_eV": 3.52, "onset_above_band_gap_eV": 0.46, "onset_of_direct_absorption_at_10_per_μm_eV": 3.57, "direct_absorption_at_589_nm_per_μm": 0, "efficiency_of_an_ideal_solar_cell_0.5_μm_thick_by_direct_absorption_percent": 1.3}, "ground_state": {"method": "r²SCAN+rVV10", "program": "dft", "energy_above_hull_meV_per_atom": 267, "magnetic_order": "antiferromagnetic"}, "notes_on_the_results": {"notes": ["Every transition is moved up by 1.52 eV, which makes the least direct gap 3.08 eV, as in HSE06. The band gap in HSE06 is 3.05 eV, and without phonons nothing is absorbed between the two.", "The transition across r²SCAN+rVV10's least direct gap, at a point near k = (0.5, 0.5, 0.35), is forbidden or nearly so: its Kane energy 2|p|²/m is under 0.01 eV. The first transition at that point whose mean Kane energy is 1 eV or more lies 1.85 eV higher.", "Direct absorption that is under 1 per μm, but can still matter in a thick piece, begins at the least direct gap of 3.08 eV.", "The polarisations' onsets lie close together: their spread, from where one reaches 1 per μm to where all do, is 0.03 eV.", "Up to 10 eV, the mean ε₂, smoothed by 0.1 eV, has 8 peaks, of which the lowest in energy and the most prominent are 1.6 at 3.7 eV, 3.4 at 6.0 eV, 3.6 at 7.1 eV and 2.7 at 8.7 eV.", "Sunlight (AM1.5G) offers 1.6 mA/cm² above the band gap of 3.05 eV, of which a film 500 nm thick on a mirror, with no reflection at its front, absorbs 0.5. With only the radiative loss of a perfect absorber with that gap, a film's efficiency would be 1.3%.", "The remaining notes are on the crystal's structure and ground state.", "Its volume ends 8% smaller than in the measured structure from which it began. The calculation leaves out thermal and zero-point expansion."]}, "run_times": {"this_property": ["HSE06 single point with band energies (76 atoms, 4 k-points, bands at 5 k-points, spin-polarised): 78 s on 32 vCPUs (AMD EPYC).", "r²SCAN+rVV10 single point with independent-particle optics (76 atoms, 36 k-points, 18-point k-mesh for the optics, 385 bands, k·p interpolation between the k-points, spin-polarised): 3.8 min on 16 vCPUs (AMD EPYC).", "r²SCAN+rVV10 single point with independent-particle optics (76 atoms, 36 k-points, 1 k-point for the optics, 124 empty bands, spin-polarised): 5.3 min on 16 vCPUs (AMD EPYC).", "Together these used 3.1 vCPU-hours."]}}